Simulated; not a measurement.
{"formula": "Sc4Fe3Al16", "space_group": "P4/mmm", "property": "magnetic ground state among collinear orders", "method": {"name": "r²SCAN", "program": "dft", "known_error": "On metals of V to Ni other than oxides and halides in our tests, it told rightly whether a magnet has a net moment or is an antiferromagnet in 82 of 96, made strong magnets' net moments 14% too large on average, and gave moments to 13 of 22 that have no magnetic order. Its competing phases and elements may have used any of our builds. Put on one zero, their energies agreed within 0.13 meV per atom in nine of ten, but about one magnetic run in fifty ended in another state."}, "notes": ["The moments are spins alone, and a site's is that within a sphere whose radius is about 0.4 of its atom's shortest bond.", "A label such as Fe1 counts that element's sites, in the structure's order.", "r²SCAN puts the magnetic metals Cr, Fe and Co too low in energy beside many of their compounds, so one that has been made can seem unstable, most of all where that element is among its competing phases.", "Plain r²SCAN's moments in the antiferromagnetic metals that we tested were about right where the measured ones are large, but 1 to 2 μB too high where those are about 2 μB or less. Plain r²SCAN also gives moments, small or large, to many metals that have no magnetic order."], "caution": "Some of these results are doubtful; see the notes after them.", "structure": {"cell": {"a": 5.902, "c": 10.892}, "sites": [["Sc", "4i", 0, 0.5, 0.188], ["Fe", "1a", 0, 0, 0], ["Fe", "2e", 0, 0.5, 0.5], ["Al", "2g", 0, 0, 0.2125], ["Al", "2h", 0.5, 0.5, 0.1935], ["Al", "4j", 0.2768, 0.2768, 0], ["Al", "8r", 0.2508, 0.2508, 0.3794]], "relaxed_in": "r²SCAN", "starting_structure": "a calculated one from the Alexandria database"}, "values": {"magnetic_order": "antiferromagnetic", "kind_of_order_is_decided_in_this_method": true, "net_moment_μB_per_formula_unit": 0.0, "site_moments_μB": {"Fe1": [1.48, -1.48], "Fe2": [1.67, -1.67]}, "list_of_orders": [{"order": "the ground state's order (spins opposed in all of the Fe2–Fe2 pairs at 4.17 Å and half of the Fe1–Fe2 pairs at 6.19 Å)", "energy_meV_per_magnetic_atom": -58}, {"order": "parallel spins", "energy_meV_per_magnetic_atom": 0}, {"order": "spins opposed in none of the Fe2–Fe2 pairs at 4.17 Å and half of the Fe1–Fe2 pairs at 6.19 Å", "energy_meV_per_magnetic_atom": 2.4}]}, "ground_state": {"method": "r²SCAN", "program": "dft", "energy_above_hull_meV_per_atom": 64}, "notes_on_the_results": {"notes": ["By their coarse meshes of k-points, the list's energies can be several meV off.", "Spins are opposed in all of the Fe2–Fe2 pairs at 4.17 Å and in none of the Fe1–Fe1 pairs at 5.90 Å.", "This is the lowest state found from 12 collinear starts. The list's distances and energies, per Fe, are from rougher runs with fewer k-points, on the structure relaxed from parallel spins. With the full k-points, and relaxed only where that promised a gain, this state lies 62 meV per Fe below parallel spins. Relaxing this order promised next to no gain, so its structure is the one to which the parallel start relaxed. The list leaves out further states, from −51 up."]}}